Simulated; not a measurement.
{"series": "XPS shifts: single H atoms in oxygen vacancies in amorphous In–Zn oxide (In:Zn = 2:1)", "what_changes": "the site", "about": "These values are gathered from the members' own records, and the series may have further members that aren't given here. A pair of members is compared in the methods that have both. The methods disagree on it if two put it in opposite orders, each by more than any stated margin, and it's otherwise too close to tell if one is within that margin. Signs are counted likewise. A percentage is null where the mean size is within the margin. Agreement between methods doesn't show that they're right.", "quantities": [{"quantity": "the change from the perfect film in the mean initial-state shift of the O within 4 Å of the defect at charge −1 (with two electrons trapped on metals), in eV", "methods_and_checks": ["Plane-wave PAW DFT in VASP 6.6.1, with the potentials In_d, Ga_d_GW, Zn, O and H, at 450 eV, in a periodic amorphous cell of about 72 metal atoms, made self-consistent at the one k-point (¼, ¼, ¼). Each run begins with a rough one in PBEsol, which in a charged cell gives a BRMIX warning, as it starts from neutral atoms. Every run is a single point at a structure that r²SCAN relaxed in our DFT code, in a cell that a learned potential had quenched. A defect's structure is a minimum from a search about one site. It needn't be the lowest there, nor its charge the stable one. The cell has one defect for about 100 O, and a uniform background cancels any charge. Its O are matched to the perfect film's by the least movement, which also names any vacant site, and a distance from the defect is from the nearest of that site and its H. r²SCAN and LAK are meta-GGAs, and HSE06 is a screened hybrid. A shift is a core electron's binding energy, as XPS sees it, less its element's mean in the perfect cell. An initial-state shift has no hole, and is that of the depth of r²SCAN's 1s level, for the metals too. A shift with the hole comes from the cost in total energy of taking an electron from one atom's O 1s, In 3d, Ga 2p or Zn 2p shell and out of the cell, while the valence electrons relax, without spin, and the atoms and the other core electrons are held. That cost less the 1s level's depth is set against its mean over eight O, or two atoms of that metal, drawn at random from the perfect cell, and the difference is added to the initial-state shift. A defect's cell is aligned with the perfect one on the levels of the half of the atoms that lie furthest from the defect. The atoms described are any hydroxyl's O, the nearest metal to any H on metal and, where electrons are trapped, the nearby metal or pair of metals whose spheres gain most s electrons in r²SCAN. Beside an H, those must also match the metals that hold the electrons in our DFT code. If that leaves no O or no metal, the most changed one is added, which is that within 4 Å whose 1s level the defect moves most, up or down. In, Ga and Zn count as bonded to O within 2.65, 2.35 and 2.5 Å, and to H within 2.45, 2.2 and 2.25, and H to O within 1.3. An initial-state shift can have the wrong sign beside a defect: in our first 450 or so defects, r²SCAN's hole added 0.4 to 1.0 eV at a hydroxyl, and took 0.3 to 1.0 eV from a metal with trapped electrons, 0.2 ± 0.1 from a hydride's metal and 0.1 ± 0.2 from an O beside a vacancy. Beside a charged defect that was alone, with no free carriers, the shifts would be roughly 0.2 eV higher for each positive charge and lower for each negative one, which can be 100% of them, and that isn't added. The few drawn atoms leave the zero of the shifts with a hole unsure by about 0.04 eV, or 8% of a shift of 0.5 eV. In five defects' cells, a cutoff of 600 eV or four k-points moved r²SCAN's shifts by at most 0.01 eV, or 2% of their mean size. Between gases, such shifts were within about 5% of those of PySCF with all electrons, though each metal had only two or three gases. No larger cell was tried, and no second code has repeated a film. Against hydroxyls' measured O 1s shifts in eight crystalline hydroxides and oxyhydroxides, r²SCAN's were 14% (0.16 eV) off on average, mostly too small, which passes our bar of 25%. LAK's and HSE06's were 12% off. In amorphous InGaZnO₄, ZnGa₂O₄ and ZnAl₂O₄, seven separations of O 1s from a metal's line, less the same in that metal's own oxide, were 92% (0.23 eV) off in r²SCAN, which misses that bar, though the sources themselves scatter by 0.1 to 0.3 eV. The shifts of metal–metal bonds in GaSe and InSe had the right sign and were 33% too small, but are too few for a test. No shift at a vacancy or a hydride was checked."], "members": [{"member": "cell 1, site 102", "note": "Its form is shallow in r²SCAN, and may ionise in a larger cell. Its form leaves a lasting rearrangement of the film. Its form is of a sort that in HSE06 is almost never as stable as charge +1, except in Ga-rich films with no In. Its form relaxes to another structure in HSE06.", "r²SCAN": 0.08}, {"member": "cell 1, site 108", "note": "Its form is shallow in r²SCAN, and may ionise in a larger cell. Its form is of a sort that in HSE06 is almost never as stable as charge +1, except in Ga-rich films with no In. Its form relaxes to another structure in HSE06.", "r²SCAN": -0.01}, {"member": "cell 1, site 95", "note": "Its form is shallow in r²SCAN, and may ionise in a larger cell. Its form leaves a lasting rearrangement of the film. Its form lies over another that a wider search found at its site. Its form is of a sort that in HSE06 is almost never as stable as charge +1, except in Ga-rich films with no In.", "r²SCAN": 0.04}, {"member": "cell 1, site 95, from a later search", "note": "Its form is shallow in r²SCAN, and may ionise in a larger cell. Its form is of a sort that in HSE06 is almost never as stable as charge +1, except in Ga-rich films with no In.", "r²SCAN": -0.03}, {"member": "cell 2, site 156", "note": "Its form is shallow in r²SCAN, and may ionise in a larger cell. Its form lies over another that a wider search found at its site. Its form is of a sort that in HSE06 is almost never as stable as charge +1, except in Ga-rich films with no In.", "r²SCAN": 0.01}, {"member": "cell 2, site 166", "note": "Its form is shallow in r²SCAN, and may ionise in a larger cell. Its form leaves a lasting rearrangement of the film. Its form lies over another that a wider search found at its site. Its form is of a sort that in HSE06 is almost never as stable as charge +1, except in Ga-rich films with no In.", "r²SCAN": 0.06}, {"member": "cell 3, site 109", "note": "Its form is shallow in r²SCAN, and may ionise in a larger cell. Its form leaves a lasting rearrangement of the film. Its form lies over another that a wider search found at its site. Its form is of a sort that in HSE06 is almost never as stable as charge +1, except in Ga-rich films with no In.", "r²SCAN": 0.13}, {"member": "cell 3, site 109, from a later search", "note": "Its form is shallow in r²SCAN, and may ionise in a larger cell. Its form lies over another that a wider search found at its site. Its form is of a sort that in HSE06 is almost never as stable as charge +1, except in Ga-rich films with no In.", "r²SCAN": -0.01}, {"member": "cell 3, site 147", "note": "Its form is shallow in r²SCAN, and may ionise in a larger cell. Its form is of a sort that in HSE06 is almost never as stable as charge +1, except in Ga-rich films with no In.", "r²SCAN": -0.08}, {"member": "cell 4, site 82", "note": "Its form is shallow in r²SCAN, and may ionise in a larger cell. Its form is of a sort that in HSE06 is almost never as stable as charge +1, except in Ga-rich films with no In. Its form relaxes to another structure in HSE06.", "r²SCAN": -0.05}, {"member": "cell 5, site 141", "note": "Its form is shallow in r²SCAN, and may ionise in a larger cell. Its form leaves a lasting rearrangement of the film. Its form lies over another that a wider search found at its site. Its form is of a sort that in HSE06 is almost never as stable as charge +1, except in Ga-rich films with no In. Its form relaxes to another structure in HSE06.", "r²SCAN": 0.04}, {"member": "cell 5, site 150", "note": "Its form is shallow in r²SCAN, and may ionise in a larger cell. Its form lies over another that a wider search found at its site. Its form is of a sort that in HSE06 is almost never as stable as charge +1, except in Ga-rich films with no In. Its form relaxes to another structure in HSE06.", "r²SCAN": -0.04}, {"member": "cell 5, site 150, from a later search", "note": "Its form is shallow in r²SCAN, and may ionise in a larger cell. Its form is of a sort that in HSE06 is almost never as stable as charge +1, except in Ga-rich films with no In. Its form relaxes to another structure in HSE06.", "r²SCAN": -0.13}, {"member": "cell 5, site 156", "note": "Its form is shallow in r²SCAN, and may ionise in a larger cell. Its form is of a sort that in HSE06 is almost never as stable as charge +1, except in Ga-rich films with no In.", "r²SCAN": -0.07}, {"member": "cell 6, site 154", "note": "Its form is shallow in r²SCAN, and may ionise in a larger cell. Its form is of a sort that in HSE06 is almost never as stable as charge +1, except in Ga-rich films with no In.", "r²SCAN": -0.01}, {"member": "cell 6, site 158", "note": "Its form is shallow in r²SCAN, and may ionise in a larger cell. Its form is of a sort that in HSE06 is almost never as stable as charge +1, except in Ga-rich films with no In.", "r²SCAN": 0.01}, {"member": "cell 6, site 77", "note": "Its form is shallow in r²SCAN, and may ionise in a larger cell. Its form lies over another that a wider search found at its site. Its form is of a sort that in HSE06 is almost never as stable as charge +1, except in Ga-rich films with no In.", "r²SCAN": -0.01}, {"member": "cell 7, site 121", "note": "Its form leaves a lasting rearrangement of the film. Its form is of a sort that in HSE06 is almost never as stable as charge +1, except in Ga-rich films with no In.", "r²SCAN": -0.01}, {"member": "cell 7, site 78", "note": "Its form lies over another that a wider search found at its site. Its form is of a sort that in HSE06 is almost never as stable as charge +1, except in Ga-rich films with no In.", "r²SCAN": 0.03}, {"member": "cell 8, site 113", "note": "Its form is shallow in r²SCAN, and may ionise in a larger cell. Its form lies over another that a wider search found at its site. Its form is of a sort that in HSE06 is almost never as stable as charge +1, except in Ga-rich films with no In.", "r²SCAN": 0.0}, {"member": "cell 8, site 113, from a later search", "note": "Its form is shallow in r²SCAN, and may ionise in a larger cell. Its form lies over another that a wider search found at its site. Its form is of a sort that in HSE06 is almost never as stable as charge +1, except in Ga-rich films with no In.", "r²SCAN": -0.05}, {"member": "cell 8, site 97", "note": "Its form is shallow in r²SCAN, and may ionise in a larger cell. Its form leaves a lasting rearrangement of the film. Its form lies over another that a wider search found at its site. Its form is of a sort that in HSE06 is almost never as stable as charge +1, except in Ga-rich films with no In.", "r²SCAN": -0.22}]}, {"quantity": "the change from the perfect film in the number of the cell's O with an initial-state shift of over +0.8 eV at charge −1 (with two electrons trapped on metals)", "methods_and_checks": ["Plane-wave PAW DFT in VASP 6.6.1, with the potentials In_d, Ga_d_GW, Zn, O and H, at 450 eV, in a periodic amorphous cell of about 72 metal atoms, made self-consistent at the one k-point (¼, ¼, ¼). Each run begins with a rough one in PBEsol, which in a charged cell gives a BRMIX warning, as it starts from neutral atoms. Every run is a single point at a structure that r²SCAN relaxed in our DFT code, in a cell that a learned potential had quenched. A defect's structure is a minimum from a search about one site. It needn't be the lowest there, nor its charge the stable one. The cell has one defect for about 100 O, and a uniform background cancels any charge. Its O are matched to the perfect film's by the least movement, which also names any vacant site, and a distance from the defect is from the nearest of that site and its H. r²SCAN and LAK are meta-GGAs, and HSE06 is a screened hybrid. A shift is a core electron's binding energy, as XPS sees it, less its element's mean in the perfect cell. An initial-state shift has no hole, and is that of the depth of r²SCAN's 1s level, for the metals too. A shift with the hole comes from the cost in total energy of taking an electron from one atom's O 1s, In 3d, Ga 2p or Zn 2p shell and out of the cell, while the valence electrons relax, without spin, and the atoms and the other core electrons are held. That cost less the 1s level's depth is set against its mean over eight O, or two atoms of that metal, drawn at random from the perfect cell, and the difference is added to the initial-state shift. A defect's cell is aligned with the perfect one on the levels of the half of the atoms that lie furthest from the defect. The atoms described are any hydroxyl's O, the nearest metal to any H on metal and, where electrons are trapped, the nearby metal or pair of metals whose spheres gain most s electrons in r²SCAN. Beside an H, those must also match the metals that hold the electrons in our DFT code. If that leaves no O or no metal, the most changed one is added, which is that within 4 Å whose 1s level the defect moves most, up or down. In, Ga and Zn count as bonded to O within 2.65, 2.35 and 2.5 Å, and to H within 2.45, 2.2 and 2.25, and H to O within 1.3. An initial-state shift can have the wrong sign beside a defect: in our first 450 or so defects, r²SCAN's hole added 0.4 to 1.0 eV at a hydroxyl, and took 0.3 to 1.0 eV from a metal with trapped electrons, 0.2 ± 0.1 from a hydride's metal and 0.1 ± 0.2 from an O beside a vacancy. Beside a charged defect that was alone, with no free carriers, the shifts would be roughly 0.2 eV higher for each positive charge and lower for each negative one, which can be 100% of them, and that isn't added. The few drawn atoms leave the zero of the shifts with a hole unsure by about 0.04 eV, or 8% of a shift of 0.5 eV. In five defects' cells, a cutoff of 600 eV or four k-points moved r²SCAN's shifts by at most 0.01 eV, or 2% of their mean size. Between gases, such shifts were within about 5% of those of PySCF with all electrons, though each metal had only two or three gases. No larger cell was tried, and no second code has repeated a film. Against hydroxyls' measured O 1s shifts in eight crystalline hydroxides and oxyhydroxides, r²SCAN's were 14% (0.16 eV) off on average, mostly too small, which passes our bar of 25%. LAK's and HSE06's were 12% off. In amorphous InGaZnO₄, ZnGa₂O₄ and ZnAl₂O₄, seven separations of O 1s from a metal's line, less the same in that metal's own oxide, were 92% (0.23 eV) off in r²SCAN, which misses that bar, though the sources themselves scatter by 0.1 to 0.3 eV. The shifts of metal–metal bonds in GaSe and InSe had the right sign and were 33% too small, but are too few for a test. No shift at a vacancy or a hydride was checked."], "members": [{"member": "cell 1, site 102", "note": "Its form is shallow in r²SCAN, and may ionise in a larger cell. Its form leaves a lasting rearrangement of the film. Its form is of a sort that in HSE06 is almost never as stable as charge +1, except in Ga-rich films with no In. Its form relaxes to another structure in HSE06.", "r²SCAN": 0.0}, {"member": "cell 1, site 108", "note": "Its form is shallow in r²SCAN, and may ionise in a larger cell. Its form is of a sort that in HSE06 is almost never as stable as charge +1, except in Ga-rich films with no In. Its form relaxes to another structure in HSE06.", "r²SCAN": 1.0}, {"member": "cell 1, site 95", "note": "Its form is shallow in r²SCAN, and may ionise in a larger cell. Its form leaves a lasting rearrangement of the film. Its form lies over another that a wider search found at its site. Its form is of a sort that in HSE06 is almost never as stable as charge +1, except in Ga-rich films with no In.", "r²SCAN": 1.0}, {"member": "cell 1, site 95, from a later search", "note": "Its form is shallow in r²SCAN, and may ionise in a larger cell. Its form is of a sort that in HSE06 is almost never as stable as charge +1, except in Ga-rich films with no In.", "r²SCAN": 1.0}, {"member": "cell 2, site 156", "note": "Its form is shallow in r²SCAN, and may ionise in a larger cell. Its form lies over another that a wider search found at its site. Its form is of a sort that in HSE06 is almost never as stable as charge +1, except in Ga-rich films with no In.", "r²SCAN": 1.0}, {"member": "cell 2, site 166", "note": "Its form is shallow in r²SCAN, and may ionise in a larger cell. Its form leaves a lasting rearrangement of the film. Its form lies over another that a wider search found at its site. Its form is of a sort that in HSE06 is almost never as stable as charge +1, except in Ga-rich films with no In.", "r²SCAN": 0.0}, {"member": "cell 3, site 109", "note": "Its form is shallow in r²SCAN, and may ionise in a larger cell. Its form leaves a lasting rearrangement of the film. Its form lies over another that a wider search found at its site. Its form is of a sort that in HSE06 is almost never as stable as charge +1, except in Ga-rich films with no In.", "r²SCAN": 0.0}, {"member": "cell 3, site 109, from a later search", "note": "Its form is shallow in r²SCAN, and may ionise in a larger cell. Its form lies over another that a wider search found at its site. Its form is of a sort that in HSE06 is almost never as stable as charge +1, except in Ga-rich films with no In.", "r²SCAN": 0.0}, {"member": "cell 3, site 147", "note": "Its form is shallow in r²SCAN, and may ionise in a larger cell. Its form is of a sort that in HSE06 is almost never as stable as charge +1, except in Ga-rich films with no In.", "r²SCAN": 0.0}, {"member": "cell 4, site 82", "note": "Its form is shallow in r²SCAN, and may ionise in a larger cell. Its form is of a sort that in HSE06 is almost never as stable as charge +1, except in Ga-rich films with no In. Its form relaxes to another structure in HSE06.", "r²SCAN": 0.0}, {"member": "cell 5, site 141", "note": "Its form is shallow in r²SCAN, and may ionise in a larger cell. Its form leaves a lasting rearrangement of the film. Its form lies over another that a wider search found at its site. Its form is of a sort that in HSE06 is almost never as stable as charge +1, except in Ga-rich films with no In. Its form relaxes to another structure in HSE06.", "r²SCAN": 0.0}, {"member": "cell 5, site 150", "note": "Its form is shallow in r²SCAN, and may ionise in a larger cell. Its form lies over another that a wider search found at its site. Its form is of a sort that in HSE06 is almost never as stable as charge +1, except in Ga-rich films with no In. Its form relaxes to another structure in HSE06.", "r²SCAN": 0.0}, {"member": "cell 5, site 150, from a later search", "note": "Its form is shallow in r²SCAN, and may ionise in a larger cell. Its form is of a sort that in HSE06 is almost never as stable as charge +1, except in Ga-rich films with no In. Its form relaxes to another structure in HSE06.", "r²SCAN": 0.0}, {"member": "cell 5, site 156", "note": "Its form is shallow in r²SCAN, and may ionise in a larger cell. Its form is of a sort that in HSE06 is almost never as stable as charge +1, except in Ga-rich films with no In.", "r²SCAN": 0.0}, {"member": "cell 6, site 154", "note": "Its form is shallow in r²SCAN, and may ionise in a larger cell. Its form is of a sort that in HSE06 is almost never as stable as charge +1, except in Ga-rich films with no In.", "r²SCAN": 0.0}, {"member": "cell 6, site 158", "note": "Its form is shallow in r²SCAN, and may ionise in a larger cell. Its form is of a sort that in HSE06 is almost never as stable as charge +1, except in Ga-rich films with no In.", "r²SCAN": 1.0}, {"member": "cell 6, site 77", "note": "Its form is shallow in r²SCAN, and may ionise in a larger cell. Its form lies over another that a wider search found at its site. Its form is of a sort that in HSE06 is almost never as stable as charge +1, except in Ga-rich films with no In.", "r²SCAN": 1.0}, {"member": "cell 7, site 121", "note": "Its form leaves a lasting rearrangement of the film. Its form is of a sort that in HSE06 is almost never as stable as charge +1, except in Ga-rich films with no In.", "r²SCAN": -1.0}, {"member": "cell 7, site 78", "note": "Its form lies over another that a wider search found at its site. Its form is of a sort that in HSE06 is almost never as stable as charge +1, except in Ga-rich films with no In.", "r²SCAN": 0.0}, {"member": "cell 8, site 113", "note": "Its form is shallow in r²SCAN, and may ionise in a larger cell. Its form lies over another that a wider search found at its site. Its form is of a sort that in HSE06 is almost never as stable as charge +1, except in Ga-rich films with no In.", "r²SCAN": -1.0}, {"member": "cell 8, site 113, from a later search", "note": "Its form is shallow in r²SCAN, and may ionise in a larger cell. Its form lies over another that a wider search found at its site. Its form is of a sort that in HSE06 is almost never as stable as charge +1, except in Ga-rich films with no In.", "r²SCAN": -1.0}, {"member": "cell 8, site 97", "note": "Its form is shallow in r²SCAN, and may ionise in a larger cell. Its form leaves a lasting rearrangement of the film. Its form lies over another that a wider search found at its site. Its form is of a sort that in HSE06 is almost never as stable as charge +1, except in Ga-rich films with no In.", "r²SCAN": -1.0}]}, {"quantity": "the change from the perfect film in the mean initial-state shift of the O within 4 Å of the defect at charge +1, in eV", "methods_and_checks": ["Plane-wave PAW DFT in VASP 6.6.1, with the potentials In_d, Ga_d_GW, Zn, O and H, at 450 eV, in a periodic amorphous cell of about 72 metal atoms, made self-consistent at the one k-point (¼, ¼, ¼). Each run begins with a rough one in PBEsol, which in a charged cell gives a BRMIX warning, as it starts from neutral atoms. Every run is a single point at a structure that r²SCAN relaxed in our DFT code, in a cell that a learned potential had quenched. A defect's structure is a minimum from a search about one site. It needn't be the lowest there, nor its charge the stable one. The cell has one defect for about 100 O, and a uniform background cancels any charge. Its O are matched to the perfect film's by the least movement, which also names any vacant site, and a distance from the defect is from the nearest of that site and its H. r²SCAN and LAK are meta-GGAs, and HSE06 is a screened hybrid. A shift is a core electron's binding energy, as XPS sees it, less its element's mean in the perfect cell. An initial-state shift has no hole, and is that of the depth of r²SCAN's 1s level, for the metals too. A shift with the hole comes from the cost in total energy of taking an electron from one atom's O 1s, In 3d, Ga 2p or Zn 2p shell and out of the cell, while the valence electrons relax, without spin, and the atoms and the other core electrons are held. That cost less the 1s level's depth is set against its mean over eight O, or two atoms of that metal, drawn at random from the perfect cell, and the difference is added to the initial-state shift. A defect's cell is aligned with the perfect one on the levels of the half of the atoms that lie furthest from the defect. The atoms described are any hydroxyl's O, the nearest metal to any H on metal and, where electrons are trapped, the nearby metal or pair of metals whose spheres gain most s electrons in r²SCAN. Beside an H, those must also match the metals that hold the electrons in our DFT code. If that leaves no O or no metal, the most changed one is added, which is that within 4 Å whose 1s level the defect moves most, up or down. In, Ga and Zn count as bonded to O within 2.65, 2.35 and 2.5 Å, and to H within 2.45, 2.2 and 2.25, and H to O within 1.3. An initial-state shift can have the wrong sign beside a defect: in our first 450 or so defects, r²SCAN's hole added 0.4 to 1.0 eV at a hydroxyl, and took 0.3 to 1.0 eV from a metal with trapped electrons, 0.2 ± 0.1 from a hydride's metal and 0.1 ± 0.2 from an O beside a vacancy. Beside a charged defect that was alone, with no free carriers, the shifts would be roughly 0.2 eV higher for each positive charge and lower for each negative one, which can be 100% of them, and that isn't added. The few drawn atoms leave the zero of the shifts with a hole unsure by about 0.04 eV, or 8% of a shift of 0.5 eV. In five defects' cells, a cutoff of 600 eV or four k-points moved r²SCAN's shifts by at most 0.01 eV, or 2% of their mean size. Between gases, such shifts were within about 5% of those of PySCF with all electrons, though each metal had only two or three gases. No larger cell was tried, and no second code has repeated a film. Against hydroxyls' measured O 1s shifts in eight crystalline hydroxides and oxyhydroxides, r²SCAN's were 14% (0.16 eV) off on average, mostly too small, which passes our bar of 25%. LAK's and HSE06's were 12% off. In amorphous InGaZnO₄, ZnGa₂O₄ and ZnAl₂O₄, seven separations of O 1s from a metal's line, less the same in that metal's own oxide, were 92% (0.23 eV) off in r²SCAN, which misses that bar, though the sources themselves scatter by 0.1 to 0.3 eV. The shifts of metal–metal bonds in GaSe and InSe had the right sign and were 33% too small, but are too few for a test. No shift at a vacancy or a hydride was checked."], "members": [{"member": "cell 1, site 102", "note": "Its form leaves a lasting rearrangement of the film.", "r²SCAN": 0.06}, {"member": "cell 1, site 108", "r²SCAN": 0.1}, {"member": "cell 1, site 95", "r²SCAN": 0.09}, {"member": "cell 2, site 156", "r²SCAN": -0.06}, {"member": "cell 2, site 166", "r²SCAN": 0.12}, {"member": "cell 2, site 93", "r²SCAN": 0.09}, {"member": "cell 3, site 109", "r²SCAN": 0.11}, {"member": "cell 3, site 147", "note": "Its form leaves a lasting rearrangement of the film. Its form relaxes to another structure in HSE06."}, {"member": "cell 3, site 156", "r²SCAN": 0.06}, {"member": "cell 4, site 144", "r²SCAN": 0.12}, {"member": "cell 4, site 160", "r²SCAN": 0.11}, {"member": "cell 4, site 82", "r²SCAN": 0.12}, {"member": "cell 5, site 141", "note": "Its form leaves a lasting rearrangement of the film.", "r²SCAN": 0.14}, {"member": "cell 5, site 150", "note": "Its form relaxes to another structure in HSE06.", "r²SCAN": 0.13}, {"member": "cell 5, site 156", "note": "Its form relaxes to another structure in HSE06.", "r²SCAN": 0.13}, {"member": "cell 6, site 154", "r²SCAN": -0.01}, {"member": "cell 6, site 158"}, {"member": "cell 6, site 77", "note": "Its form lies over another that a wider search found at its site.", "r²SCAN": 0.02}, {"member": "cell 7, site 121", "note": "Its form leaves a lasting rearrangement of the film. Its form lies over another that a wider search found at its site.", "r²SCAN": 0.07}, {"member": "cell 7, site 147", "r²SCAN": 0.08}, {"member": "cell 7, site 78", "note": "Its form leaves a lasting rearrangement of the film.", "r²SCAN": 0.26}, {"member": "cell 8, site 105", "r²SCAN": 0.14}, {"member": "cell 8, site 113", "note": "Its form leaves a lasting rearrangement of the film.", "r²SCAN": 0.05}, {"member": "cell 8, site 97", "note": "Its form leaves a lasting rearrangement of the film."}]}, {"quantity": "the change from the perfect film in the number of the cell's O with an initial-state shift of over +0.8 eV at charge +1", "methods_and_checks": ["Plane-wave PAW DFT in VASP 6.6.1, with the potentials In_d, Ga_d_GW, Zn, O and H, at 450 eV, in a periodic amorphous cell of about 72 metal atoms, made self-consistent at the one k-point (¼, ¼, ¼). Each run begins with a rough one in PBEsol, which in a charged cell gives a BRMIX warning, as it starts from neutral atoms. Every run is a single point at a structure that r²SCAN relaxed in our DFT code, in a cell that a learned potential had quenched. A defect's structure is a minimum from a search about one site. It needn't be the lowest there, nor its charge the stable one. The cell has one defect for about 100 O, and a uniform background cancels any charge. Its O are matched to the perfect film's by the least movement, which also names any vacant site, and a distance from the defect is from the nearest of that site and its H. r²SCAN and LAK are meta-GGAs, and HSE06 is a screened hybrid. A shift is a core electron's binding energy, as XPS sees it, less its element's mean in the perfect cell. An initial-state shift has no hole, and is that of the depth of r²SCAN's 1s level, for the metals too. A shift with the hole comes from the cost in total energy of taking an electron from one atom's O 1s, In 3d, Ga 2p or Zn 2p shell and out of the cell, while the valence electrons relax, without spin, and the atoms and the other core electrons are held. That cost less the 1s level's depth is set against its mean over eight O, or two atoms of that metal, drawn at random from the perfect cell, and the difference is added to the initial-state shift. A defect's cell is aligned with the perfect one on the levels of the half of the atoms that lie furthest from the defect. The atoms described are any hydroxyl's O, the nearest metal to any H on metal and, where electrons are trapped, the nearby metal or pair of metals whose spheres gain most s electrons in r²SCAN. Beside an H, those must also match the metals that hold the electrons in our DFT code. If that leaves no O or no metal, the most changed one is added, which is that within 4 Å whose 1s level the defect moves most, up or down. In, Ga and Zn count as bonded to O within 2.65, 2.35 and 2.5 Å, and to H within 2.45, 2.2 and 2.25, and H to O within 1.3. An initial-state shift can have the wrong sign beside a defect: in our first 450 or so defects, r²SCAN's hole added 0.4 to 1.0 eV at a hydroxyl, and took 0.3 to 1.0 eV from a metal with trapped electrons, 0.2 ± 0.1 from a hydride's metal and 0.1 ± 0.2 from an O beside a vacancy. Beside a charged defect that was alone, with no free carriers, the shifts would be roughly 0.2 eV higher for each positive charge and lower for each negative one, which can be 100% of them, and that isn't added. The few drawn atoms leave the zero of the shifts with a hole unsure by about 0.04 eV, or 8% of a shift of 0.5 eV. In five defects' cells, a cutoff of 600 eV or four k-points moved r²SCAN's shifts by at most 0.01 eV, or 2% of their mean size. Between gases, such shifts were within about 5% of those of PySCF with all electrons, though each metal had only two or three gases. No larger cell was tried, and no second code has repeated a film. Against hydroxyls' measured O 1s shifts in eight crystalline hydroxides and oxyhydroxides, r²SCAN's were 14% (0.16 eV) off on average, mostly too small, which passes our bar of 25%. LAK's and HSE06's were 12% off. In amorphous InGaZnO₄, ZnGa₂O₄ and ZnAl₂O₄, seven separations of O 1s from a metal's line, less the same in that metal's own oxide, were 92% (0.23 eV) off in r²SCAN, which misses that bar, though the sources themselves scatter by 0.1 to 0.3 eV. The shifts of metal–metal bonds in GaSe and InSe had the right sign and were 33% too small, but are too few for a test. No shift at a vacancy or a hydride was checked."], "members": [{"member": "cell 1, site 102", "note": "Its form leaves a lasting rearrangement of the film.", "r²SCAN": 0.0}, {"member": "cell 1, site 108", "r²SCAN": 0.0}, {"member": "cell 1, site 95", "r²SCAN": 1.0}, {"member": "cell 2, site 156", "r²SCAN": 0.0}, {"member": "cell 2, site 166", "r²SCAN": 0.0}, {"member": "cell 2, site 93", "r²SCAN": 1.0}, {"member": "cell 3, site 109", "r²SCAN": 0.0}, {"member": "cell 3, site 147", "note": "Its form leaves a lasting rearrangement of the film. Its form relaxes to another structure in HSE06.", "r²SCAN": 0.0}, {"member": "cell 3, site 156", "r²SCAN": 0.0}, {"member": "cell 4, site 144", "r²SCAN": 0.0}, {"member": "cell 4, site 160", "r²SCAN": 0.0}, {"member": "cell 4, site 82", "r²SCAN": 0.0}, {"member": "cell 5, site 141", "note": "Its form leaves a lasting rearrangement of the film.", "r²SCAN": 1.0}, {"member": "cell 5, site 150", "note": "Its form relaxes to another structure in HSE06.", "r²SCAN": 0.0}, {"member": "cell 5, site 156", "note": "Its form relaxes to another structure in HSE06.", "r²SCAN": 0.0}, {"member": "cell 6, site 154", "r²SCAN": 1.0}, {"member": "cell 6, site 158", "r²SCAN": 2.0}, {"member": "cell 6, site 77", "note": "Its form lies over another that a wider search found at its site.", "r²SCAN": 0.0}, {"member": "cell 7, site 121", "note": "Its form leaves a lasting rearrangement of the film. Its form lies over another that a wider search found at its site.", "r²SCAN": 0.0}, {"member": "cell 7, site 147", "r²SCAN": 0.0}, {"member": "cell 7, site 78", "note": "Its form leaves a lasting rearrangement of the film.", "r²SCAN": 0.0}, {"member": "cell 8, site 105", "r²SCAN": 0.0}, {"member": "cell 8, site 113", "note": "Its form leaves a lasting rearrangement of the film.", "r²SCAN": 0.0}, {"member": "cell 8, site 97", "note": "Its form leaves a lasting rearrangement of the film.", "r²SCAN": -1.0}]}, {"quantity": "the In 3d shift of the nearest metal to an H on metal at charge −1 (with two electrons trapped on metals), with the hole, in eV", "methods_and_checks": ["Plane-wave PAW DFT in VASP 6.6.1, with the potentials In_d, Ga_d_GW, Zn, O and H, at 450 eV, in a periodic amorphous cell of about 72 metal atoms, made self-consistent at the one k-point (¼, ¼, ¼). Each run begins with a rough one in PBEsol, which in a charged cell gives a BRMIX warning, as it starts from neutral atoms. Every run is a single point at a structure that r²SCAN relaxed in our DFT code, in a cell that a learned potential had quenched. A defect's structure is a minimum from a search about one site. It needn't be the lowest there, nor its charge the stable one. The cell has one defect for about 100 O, and a uniform background cancels any charge. Its O are matched to the perfect film's by the least movement, which also names any vacant site, and a distance from the defect is from the nearest of that site and its H. r²SCAN and LAK are meta-GGAs, and HSE06 is a screened hybrid. A shift is a core electron's binding energy, as XPS sees it, less its element's mean in the perfect cell. An initial-state shift has no hole, and is that of the depth of r²SCAN's 1s level, for the metals too. A shift with the hole comes from the cost in total energy of taking an electron from one atom's O 1s, In 3d, Ga 2p or Zn 2p shell and out of the cell, while the valence electrons relax, without spin, and the atoms and the other core electrons are held. That cost less the 1s level's depth is set against its mean over eight O, or two atoms of that metal, drawn at random from the perfect cell, and the difference is added to the initial-state shift. A defect's cell is aligned with the perfect one on the levels of the half of the atoms that lie furthest from the defect. The atoms described are any hydroxyl's O, the nearest metal to any H on metal and, where electrons are trapped, the nearby metal or pair of metals whose spheres gain most s electrons in r²SCAN. Beside an H, those must also match the metals that hold the electrons in our DFT code. If that leaves no O or no metal, the most changed one is added, which is that within 4 Å whose 1s level the defect moves most, up or down. In, Ga and Zn count as bonded to O within 2.65, 2.35 and 2.5 Å, and to H within 2.45, 2.2 and 2.25, and H to O within 1.3. An initial-state shift can have the wrong sign beside a defect: in our first 450 or so defects, r²SCAN's hole added 0.4 to 1.0 eV at a hydroxyl, and took 0.3 to 1.0 eV from a metal with trapped electrons, 0.2 ± 0.1 from a hydride's metal and 0.1 ± 0.2 from an O beside a vacancy. Beside a charged defect that was alone, with no free carriers, the shifts would be roughly 0.2 eV higher for each positive charge and lower for each negative one, which can be 100% of them, and that isn't added. The few drawn atoms leave the zero of the shifts with a hole unsure by about 0.04 eV, or 8% of a shift of 0.5 eV. In five defects' cells, a cutoff of 600 eV or four k-points moved r²SCAN's shifts by at most 0.01 eV, or 2% of their mean size. Between gases, such shifts were within about 5% of those of PySCF with all electrons, though each metal had only two or three gases. No larger cell was tried, and no second code has repeated a film. Against hydroxyls' measured O 1s shifts in eight crystalline hydroxides and oxyhydroxides, r²SCAN's were 14% (0.16 eV) off on average, mostly too small, which passes our bar of 25%. LAK's and HSE06's were 12% off. In amorphous InGaZnO₄, ZnGa₂O₄ and ZnAl₂O₄, seven separations of O 1s from a metal's line, less the same in that metal's own oxide, were 92% (0.23 eV) off in r²SCAN, which misses that bar, though the sources themselves scatter by 0.1 to 0.3 eV. The shifts of metal–metal bonds in GaSe and InSe had the right sign and were 33% too small, but are too few for a test. No shift at a vacancy or a hydride was checked."], "members": [{"member": "cell 1, site 102, In 22 (4 O and 1 H)", "note": "Its form is shallow in r²SCAN, and may ionise in a larger cell. Its form leaves a lasting rearrangement of the film. Its form is of a sort that in HSE06 is almost never as stable as charge +1, except in Ga-rich films with no In. Its form relaxes to another structure in HSE06.", "r²SCAN": 0.06, "LAK": 0.03, "HSE06": 0.11}, {"member": "cell 1, site 95, In 18 (4 O and 1 H)", "note": "Its form is shallow in r²SCAN, and may ionise in a larger cell. Its form leaves a lasting rearrangement of the film. Its form lies over another that a wider search found at its site. Its form is of a sort that in HSE06 is almost never as stable as charge +1, except in Ga-rich films with no In.", "r²SCAN": -0.16, "HSE06": -0.13}, {"member": "cell 1, site 95, from a later search, In 41 (5 O and 1 H)", "note": "Its form is shallow in r²SCAN, and may ionise in a larger cell. Its form is of a sort that in HSE06 is almost never as stable as charge +1, except in Ga-rich films with no In.", "r²SCAN": 0.34, "LAK": 0.34, "HSE06": 0.38}, {"member": "cell 3, site 147, In 22 (5 O and 1 H)", "note": "Its form is shallow in r²SCAN, and may ionise in a larger cell. Its form is of a sort that in HSE06 is almost never as stable as charge +1, except in Ga-rich films with no In.", "r²SCAN": -0.25, "LAK": -0.25, "HSE06": -0.27}, {"member": "cell 5, site 150, In 46 (4 O and 1 H)", "note": "Its form is shallow in r²SCAN, and may ionise in a larger cell. Its form lies over another that a wider search found at its site. Its form is of a sort that in HSE06 is almost never as stable as charge +1, except in Ga-rich films with no In. Its form relaxes to another structure in HSE06.", "r²SCAN": 0.1, "LAK": 0.07, "HSE06": 0.05}, {"member": "cell 5, site 150, from a later search, In 19 (5 O and 1 H)", "note": "Its form is shallow in r²SCAN, and may ionise in a larger cell. Its form is of a sort that in HSE06 is almost never as stable as charge +1, except in Ga-rich films with no In. Its form relaxes to another structure in HSE06.", "r²SCAN": 0.07, "LAK": 0.06, "HSE06": 0.03}, {"member": "cell 5, site 156, In 31 (5 O and 1 H)", "note": "Its form is shallow in r²SCAN, and may ionise in a larger cell. Its form is of a sort that in HSE06 is almost never as stable as charge +1, except in Ga-rich films with no In.", "r²SCAN": -0.2, "LAK": -0.22, "HSE06": -0.25}, {"member": "cell 6, site 154, In 6 (3 O and 1 H)", "note": "Its form is shallow in r²SCAN, and may ionise in a larger cell. Its form is of a sort that in HSE06 is almost never as stable as charge +1, except in Ga-rich films with no In.", "r²SCAN": -0.11, "LAK": -0.15, "HSE06": -0.13}, {"member": "cell 6, site 158, In 1 (4 O and 1 H)", "note": "Its form is shallow in r²SCAN, and may ionise in a larger cell. Its form is of a sort that in HSE06 is almost never as stable as charge +1, except in Ga-rich films with no In.", "LAK": 0.16}, {"member": "cell 6, site 77, In 41 (4 O and 1 H)", "note": "Its form is shallow in r²SCAN, and may ionise in a larger cell. Its form lies over another that a wider search found at its site. Its form is of a sort that in HSE06 is almost never as stable as charge +1, except in Ga-rich films with no In.", "r²SCAN": 0.06, "LAK": 0.04, "HSE06": 0.03}, {"member": "cell 8, site 113, In 26 (4 O and 1 H)", "note": "Its form is shallow in r²SCAN, and may ionise in a larger cell. Its form lies over another that a wider search found at its site. Its form is of a sort that in HSE06 is almost never as stable as charge +1, except in Ga-rich films with no In.", "r²SCAN": 0.32, "LAK": 0.31, "HSE06": 0.32}, {"member": "cell 8, site 97, In 32 (4 O and 1 H)", "note": "Its form is shallow in r²SCAN, and may ionise in a larger cell. Its form leaves a lasting rearrangement of the film. Its form lies over another that a wider search found at its site. Its form is of a sort that in HSE06 is almost never as stable as charge +1, except in Ga-rich films with no In.", "r²SCAN": -0.11, "HSE06": -0.15}]}, {"quantity": "the In 3d shift of the nearest metal to an H on metal at charge +1, with the hole, in eV", "methods_and_checks": ["Plane-wave PAW DFT in VASP 6.6.1, with the potentials In_d, Ga_d_GW, Zn, O and H, at 450 eV, in a periodic amorphous cell of about 72 metal atoms, made self-consistent at the one k-point (¼, ¼, ¼). Each run begins with a rough one in PBEsol, which in a charged cell gives a BRMIX warning, as it starts from neutral atoms. Every run is a single point at a structure that r²SCAN relaxed in our DFT code, in a cell that a learned potential had quenched. A defect's structure is a minimum from a search about one site. It needn't be the lowest there, nor its charge the stable one. The cell has one defect for about 100 O, and a uniform background cancels any charge. Its O are matched to the perfect film's by the least movement, which also names any vacant site, and a distance from the defect is from the nearest of that site and its H. r²SCAN and LAK are meta-GGAs, and HSE06 is a screened hybrid. A shift is a core electron's binding energy, as XPS sees it, less its element's mean in the perfect cell. An initial-state shift has no hole, and is that of the depth of r²SCAN's 1s level, for the metals too. A shift with the hole comes from the cost in total energy of taking an electron from one atom's O 1s, In 3d, Ga 2p or Zn 2p shell and out of the cell, while the valence electrons relax, without spin, and the atoms and the other core electrons are held. That cost less the 1s level's depth is set against its mean over eight O, or two atoms of that metal, drawn at random from the perfect cell, and the difference is added to the initial-state shift. A defect's cell is aligned with the perfect one on the levels of the half of the atoms that lie furthest from the defect. The atoms described are any hydroxyl's O, the nearest metal to any H on metal and, where electrons are trapped, the nearby metal or pair of metals whose spheres gain most s electrons in r²SCAN. Beside an H, those must also match the metals that hold the electrons in our DFT code. If that leaves no O or no metal, the most changed one is added, which is that within 4 Å whose 1s level the defect moves most, up or down. In, Ga and Zn count as bonded to O within 2.65, 2.35 and 2.5 Å, and to H within 2.45, 2.2 and 2.25, and H to O within 1.3. An initial-state shift can have the wrong sign beside a defect: in our first 450 or so defects, r²SCAN's hole added 0.4 to 1.0 eV at a hydroxyl, and took 0.3 to 1.0 eV from a metal with trapped electrons, 0.2 ± 0.1 from a hydride's metal and 0.1 ± 0.2 from an O beside a vacancy. Beside a charged defect that was alone, with no free carriers, the shifts would be roughly 0.2 eV higher for each positive charge and lower for each negative one, which can be 100% of them, and that isn't added. The few drawn atoms leave the zero of the shifts with a hole unsure by about 0.04 eV, or 8% of a shift of 0.5 eV. In five defects' cells, a cutoff of 600 eV or four k-points moved r²SCAN's shifts by at most 0.01 eV, or 2% of their mean size. Between gases, such shifts were within about 5% of those of PySCF with all electrons, though each metal had only two or three gases. No larger cell was tried, and no second code has repeated a film. Against hydroxyls' measured O 1s shifts in eight crystalline hydroxides and oxyhydroxides, r²SCAN's were 14% (0.16 eV) off on average, mostly too small, which passes our bar of 25%. LAK's and HSE06's were 12% off. In amorphous InGaZnO₄, ZnGa₂O₄ and ZnAl₂O₄, seven separations of O 1s from a metal's line, less the same in that metal's own oxide, were 92% (0.23 eV) off in r²SCAN, which misses that bar, though the sources themselves scatter by 0.1 to 0.3 eV. The shifts of metal–metal bonds in GaSe and InSe had the right sign and were 33% too small, but are too few for a test. No shift at a vacancy or a hydride was checked."], "members": [{"member": "cell 1, site 102, In 22 (4 O and 1 H)", "note": "Its form leaves a lasting rearrangement of the film.", "r²SCAN": -0.01, "LAK": -0.06, "HSE06": 0.02}, {"member": "cell 1, site 95, In 25 (4 O and 1 H)", "r²SCAN": 0.51, "LAK": 0.51, "HSE06": 0.6}, {"member": "cell 2, site 93, In 2 (5 O and 1 H)", "r²SCAN": 0.04, "LAK": 0.05, "HSE06": 0.03}, {"member": "cell 3, site 109, In 24 (4 O and 1 H)", "r²SCAN": -0.07, "LAK": -0.05, "HSE06": -0.06}, {"member": "cell 3, site 147, In 1 (4 O and 1 H)", "note": "Its form leaves a lasting rearrangement of the film. Its form relaxes to another structure in HSE06.", "r²SCAN": 0.14, "HSE06": 0.13}, {"member": "cell 3, site 156, In 44 (4 O and 1 H)", "r²SCAN": 0.09, "LAK": 0.1, "HSE06": 0.14}, {"member": "cell 4, site 82, In 31 (5 O and 1 H)", "r²SCAN": -0.08, "LAK": -0.08, "HSE06": -0.08}, {"member": "cell 5, site 150, In 46 (4 O and 1 H)", "note": "Its form relaxes to another structure in HSE06.", "r²SCAN": 0.52, "LAK": 0.52, "HSE06": 0.52}, {"member": "cell 5, site 156, In 31 (4 O and 1 H)", "note": "Its form relaxes to another structure in HSE06.", "r²SCAN": 0.23, "LAK": 0.22, "HSE06": 0.2}, {"member": "cell 6, site 154, In 2 (4 O and 1 H)", "r²SCAN": 0.33, "LAK": 0.3, "HSE06": 0.34}, {"member": "cell 6, site 158, In 11 (4 O and 1 H)", "r²SCAN": -0.05, "LAK": -0.09, "HSE06": -0.04}, {"member": "cell 7, site 121, In 33 (4 O and 1 H)", "note": "Its form leaves a lasting rearrangement of the film. Its form lies over another that a wider search found at its site.", "r²SCAN": 0.2, "HSE06": 0.23}, {"member": "cell 7, site 147, In 9 (5 O and 1 H)", "r²SCAN": -0.37, "LAK": -0.4, "HSE06": -0.36}, {"member": "cell 7, site 78, In 7 (4 O and 1 H)", "note": "Its form leaves a lasting rearrangement of the film.", "r²SCAN": 0.14, "LAK": 0.13, "HSE06": 0.15}, {"member": "cell 8, site 105, In 2 (5 O and 1 H)", "r²SCAN": -0.38, "LAK": -0.42, "HSE06": -0.43}, {"member": "cell 8, site 113, In 26 (5 O and 1 H)", "note": "Its form leaves a lasting rearrangement of the film.", "HSE06": 0.16}, {"member": "cell 8, site 97, In 32 (4 O and 1 H)", "note": "Its form leaves a lasting rearrangement of the film.", "r²SCAN": -0.11, "LAK": -0.16, "HSE06": -0.12}]}, {"quantity": "the In 3d shift of a metal with a share of the trapped electrons at charge −1 (with two electrons trapped on metals), with the hole, in eV", "methods_and_checks": ["Plane-wave PAW DFT in VASP 6.6.1, with the potentials In_d, Ga_d_GW, Zn, O and H, at 450 eV, in a periodic amorphous cell of about 72 metal atoms, made self-consistent at the one k-point (¼, ¼, ¼). Each run begins with a rough one in PBEsol, which in a charged cell gives a BRMIX warning, as it starts from neutral atoms. Every run is a single point at a structure that r²SCAN relaxed in our DFT code, in a cell that a learned potential had quenched. A defect's structure is a minimum from a search about one site. It needn't be the lowest there, nor its charge the stable one. The cell has one defect for about 100 O, and a uniform background cancels any charge. Its O are matched to the perfect film's by the least movement, which also names any vacant site, and a distance from the defect is from the nearest of that site and its H. r²SCAN and LAK are meta-GGAs, and HSE06 is a screened hybrid. A shift is a core electron's binding energy, as XPS sees it, less its element's mean in the perfect cell. An initial-state shift has no hole, and is that of the depth of r²SCAN's 1s level, for the metals too. A shift with the hole comes from the cost in total energy of taking an electron from one atom's O 1s, In 3d, Ga 2p or Zn 2p shell and out of the cell, while the valence electrons relax, without spin, and the atoms and the other core electrons are held. That cost less the 1s level's depth is set against its mean over eight O, or two atoms of that metal, drawn at random from the perfect cell, and the difference is added to the initial-state shift. A defect's cell is aligned with the perfect one on the levels of the half of the atoms that lie furthest from the defect. The atoms described are any hydroxyl's O, the nearest metal to any H on metal and, where electrons are trapped, the nearby metal or pair of metals whose spheres gain most s electrons in r²SCAN. Beside an H, those must also match the metals that hold the electrons in our DFT code. If that leaves no O or no metal, the most changed one is added, which is that within 4 Å whose 1s level the defect moves most, up or down. In, Ga and Zn count as bonded to O within 2.65, 2.35 and 2.5 Å, and to H within 2.45, 2.2 and 2.25, and H to O within 1.3. An initial-state shift can have the wrong sign beside a defect: in our first 450 or so defects, r²SCAN's hole added 0.4 to 1.0 eV at a hydroxyl, and took 0.3 to 1.0 eV from a metal with trapped electrons, 0.2 ± 0.1 from a hydride's metal and 0.1 ± 0.2 from an O beside a vacancy. Beside a charged defect that was alone, with no free carriers, the shifts would be roughly 0.2 eV higher for each positive charge and lower for each negative one, which can be 100% of them, and that isn't added. The few drawn atoms leave the zero of the shifts with a hole unsure by about 0.04 eV, or 8% of a shift of 0.5 eV. In five defects' cells, a cutoff of 600 eV or four k-points moved r²SCAN's shifts by at most 0.01 eV, or 2% of their mean size. Between gases, such shifts were within about 5% of those of PySCF with all electrons, though each metal had only two or three gases. No larger cell was tried, and no second code has repeated a film. Against hydroxyls' measured O 1s shifts in eight crystalline hydroxides and oxyhydroxides, r²SCAN's were 14% (0.16 eV) off on average, mostly too small, which passes our bar of 25%. LAK's and HSE06's were 12% off. In amorphous InGaZnO₄, ZnGa₂O₄ and ZnAl₂O₄, seven separations of O 1s from a metal's line, less the same in that metal's own oxide, were 92% (0.23 eV) off in r²SCAN, which misses that bar, though the sources themselves scatter by 0.1 to 0.3 eV. The shifts of metal–metal bonds in GaSe and InSe had the right sign and were 33% too small, but are too few for a test. No shift at a vacancy or a hydride was checked."], "members": [{"member": "cell 1, site 102, In 28 (3 O)", "note": "Its form is shallow in r²SCAN, and may ionise in a larger cell. Its form leaves a lasting rearrangement of the film. Its form is of a sort that in HSE06 is almost never as stable as charge +1, except in Ga-rich films with no In. Its form relaxes to another structure in HSE06.", "r²SCAN": -0.4, "LAK": -0.4, "HSE06": -0.4}, {"member": "cell 1, site 108, In 45 (4 O)", "note": "Its form is shallow in r²SCAN, and may ionise in a larger cell. Its form is of a sort that in HSE06 is almost never as stable as charge +1, except in Ga-rich films with no In. Its form relaxes to another structure in HSE06.", "r²SCAN": -0.53, "LAK": -0.57, "HSE06": -0.62}, {"member": "cell 1, site 95, In 25 (3 O and 1 H)", "note": "Its form is shallow in r²SCAN, and may ionise in a larger cell. Its form leaves a lasting rearrangement of the film. Its form lies over another that a wider search found at its site. Its form is of a sort that in HSE06 is almost never as stable as charge +1, except in Ga-rich films with no In.", "r²SCAN": -0.28, "LAK": -0.3, "HSE06": -0.26}, {"member": "cell 1, site 95, from a later search, In 18 (4 O)", "note": "Its form is shallow in r²SCAN, and may ionise in a larger cell. Its form is of a sort that in HSE06 is almost never as stable as charge +1, except in Ga-rich films with no In.", "r²SCAN": -0.39, "LAK": -0.45, "HSE06": -0.39}, {"member": "cell 1, site 95, from a later search, In 25 (3 O)", "note": "Its form is shallow in r²SCAN, and may ionise in a larger cell. Its form is of a sort that in HSE06 is almost never as stable as charge +1, except in Ga-rich films with no In.", "r²SCAN": -0.2, "LAK": -0.24}, {"member": "cell 2, site 156, In 14 (4 O)", "note": "Its form is shallow in r²SCAN, and may ionise in a larger cell. Its form lies over another that a wider search found at its site. Its form is of a sort that in HSE06 is almost never as stable as charge +1, except in Ga-rich films with no In.", "r²SCAN": -0.2, "LAK": -0.21, "HSE06": -0.26}, {"member": "cell 2, site 166, In 11 (3 O and 1 H)", "note": "Its form is shallow in r²SCAN, and may ionise in a larger cell. Its form leaves a lasting rearrangement of the film. Its form lies over another that a wider search found at its site. Its form is of a sort that in HSE06 is almost never as stable as charge +1, except in Ga-rich films with no In.", "r²SCAN": -0.43, "LAK": -0.48, "HSE06": -0.51}, {"member": "cell 3, site 109, In 24 (3 O and 1 H)", "note": "Its form is shallow in r²SCAN, and may ionise in a larger cell. Its form leaves a lasting rearrangement of the film. Its form lies over another that a wider search found at its site. Its form is of a sort that in HSE06 is almost never as stable as charge +1, except in Ga-rich films with no In.", "r²SCAN": -0.41, "LAK": -0.41, "HSE06": -0.43}, {"member": "cell 3, site 109, from a later search, In 24 (3 O and 1 H)", "note": "Its form is shallow in r²SCAN, and may ionise in a larger cell. Its form lies over another that a wider search found at its site. Its form is of a sort that in HSE06 is almost never as stable as charge +1, except in Ga-rich films with no In.", "r²SCAN": -0.42, "LAK": -0.46, "HSE06": -0.44}, {"member": "cell 3, site 109, from a later search, In 25 (4 O)", "note": "Its form is shallow in r²SCAN, and may ionise in a larger cell. Its form lies over another that a wider search found at its site. Its form is of a sort that in HSE06 is almost never as stable as charge +1, except in Ga-rich films with no In.", "r²SCAN": -0.36, "LAK": -0.37, "HSE06": -0.38}, {"member": "cell 3, site 147, In 1 (4 O)", "note": "Its form is shallow in r²SCAN, and may ionise in a larger cell. Its form is of a sort that in HSE06 is almost never as stable as charge +1, except in Ga-rich films with no In.", "r²SCAN": -0.28, "LAK": -0.26, "HSE06": -0.33}, {"member": "cell 3, site 147, In 11 (4 O)", "note": "Its form is shallow in r²SCAN, and may ionise in a larger cell. Its form is of a sort that in HSE06 is almost never as stable as charge +1, except in Ga-rich films with no In.", "r²SCAN": -0.22, "LAK": -0.23, "HSE06": -0.24}, {"member": "cell 4, site 82, In 20 (4 O)", "note": "Its form is shallow in r²SCAN, and may ionise in a larger cell. Its form is of a sort that in HSE06 is almost never as stable as charge +1, except in Ga-rich films with no In. Its form relaxes to another structure in HSE06.", "r²SCAN": -0.31, "LAK": -0.31, "HSE06": -0.34}, {"member": "cell 4, site 82, In 9 (4 O)", "note": "Its form is shallow in r²SCAN, and may ionise in a larger cell. Its form is of a sort that in HSE06 is almost never as stable as charge +1, except in Ga-rich films with no In. Its form relaxes to another structure in HSE06.", "r²SCAN": -0.4, "LAK": -0.44, "HSE06": -0.39}, {"member": "cell 5, site 141, In 42 (3 O)", "note": "Its form is shallow in r²SCAN, and may ionise in a larger cell. Its form leaves a lasting rearrangement of the film. Its form lies over another that a wider search found at its site. Its form is of a sort that in HSE06 is almost never as stable as charge +1, except in Ga-rich films with no In. Its form relaxes to another structure in HSE06.", "LAK": -0.21, "HSE06": -0.25}, {"member": "cell 5, site 150, In 6 (3 O and 1 H)", "note": "Its form is shallow in r²SCAN, and may ionise in a larger cell. Its form lies over another that a wider search found at its site. Its form is of a sort that in HSE06 is almost never as stable as charge +1, except in Ga-rich films with no In. Its form relaxes to another structure in HSE06.", "r²SCAN": -0.05, "LAK": -0.05, "HSE06": -0.08}, {"member": "cell 5, site 150, from a later search, In 46 (3 O and 1 H)", "note": "Its form is shallow in r²SCAN, and may ionise in a larger cell. Its form is of a sort that in HSE06 is almost never as stable as charge +1, except in Ga-rich films with no In. Its form relaxes to another structure in HSE06.", "r²SCAN": -0.09, "LAK": -0.11, "HSE06": -0.14}, {"member": "cell 5, site 150, from a later search, In 6 (4 O)", "note": "Its form is shallow in r²SCAN, and may ionise in a larger cell. Its form is of a sort that in HSE06 is almost never as stable as charge +1, except in Ga-rich films with no In. Its form relaxes to another structure in HSE06.", "r²SCAN": -0.26, "LAK": -0.31, "HSE06": -0.32}, {"member": "cell 5, site 156, In 30 (4 O)", "note": "Its form is shallow in r²SCAN, and may ionise in a larger cell. Its form is of a sort that in HSE06 is almost never as stable as charge +1, except in Ga-rich films with no In.", "r²SCAN": -0.3, "LAK": -0.32, "HSE06": -0.38}, {"member": "cell 5, site 156, In 41 (4 O)", "note": "Its form is shallow in r²SCAN, and may ionise in a larger cell. Its form is of a sort that in HSE06 is almost never as stable as charge +1, except in Ga-rich films with no In.", "r²SCAN": -0.25, "LAK": -0.3, "HSE06": -0.34}, {"member": "cell 6, site 154, In 2 (4 O and 1 H)", "note": "Its form is shallow in r²SCAN, and may ionise in a larger cell. Its form is of a sort that in HSE06 is almost never as stable as charge +1, except in Ga-rich films with no In.", "r²SCAN": -0.55, "LAK": -0.62, "HSE06": -0.63}, {"member": "cell 6, site 154, In 32 (5 O)", "note": "Its form is shallow in r²SCAN, and may ionise in a larger cell. Its form is of a sort that in HSE06 is almost never as stable as charge +1, except in Ga-rich films with no In.", "r²SCAN": -0.7, "LAK": -0.78, "HSE06": -0.81}, {"member": "cell 6, site 158, In 11 (4 O)", "note": "Its form is shallow in r²SCAN, and may ionise in a larger cell. Its form is of a sort that in HSE06 is almost never as stable as charge +1, except in Ga-rich films with no In.", "r²SCAN": -0.43, "LAK": -0.48, "HSE06": -0.45}, {"member": "cell 6, site 158, In 3 (4 O)", "note": "Its form is shallow in r²SCAN, and may ionise in a larger cell. Its form is of a sort that in HSE06 is almost never as stable as charge +1, except in Ga-rich films with no In.", "r²SCAN": -0.06, "LAK": -0.07, "HSE06": -0.09}, {"member": "cell 7, site 121, In 33 (4 O)", "note": "Its form leaves a lasting rearrangement of the film. Its form is of a sort that in HSE06 is almost never as stable as charge +1, except in Ga-rich films with no In.", "r²SCAN": -0.11, "LAK": -0.14, "HSE06": -0.1}, {"member": "cell 7, site 121, In 34 (3 O and 1 H)", "note": "Its form leaves a lasting rearrangement of the film. Its form is of a sort that in HSE06 is almost never as stable as charge +1, except in Ga-rich films with no In.", "r²SCAN": 0.12, "LAK": 0.09, "HSE06": 0.16}, {"member": "cell 7, site 78, In 32 (4 O)", "note": "Its form lies over another that a wider search found at its site. Its form is of a sort that in HSE06 is almost never as stable as charge +1, except in Ga-rich films with no In.", "r²SCAN": -0.35, "LAK": -0.4, "HSE06": -0.34}, {"member": "cell 7, site 78, In 5 (3 O and 1 H)", "note": "Its form lies over another that a wider search found at its site. Its form is of a sort that in HSE06 is almost never as stable as charge +1, except in Ga-rich films with no In.", "r²SCAN": -0.02, "LAK": -0.04, "HSE06": 0.01}, {"member": "cell 8, site 113, In 15 (3 O)", "note": "Its form is shallow in r²SCAN, and may ionise in a larger cell. Its form lies over another that a wider search found at its site. Its form is of a sort that in HSE06 is almost never as stable as charge +1, except in Ga-rich films with no In.", "r²SCAN": -0.57, "LAK": -0.65, "HSE06": -0.69}, {"member": "cell 8, site 113, In 38 (5 O)", "note": "Its form is shallow in r²SCAN, and may ionise in a larger cell. Its form lies over another that a wider search found at its site. Its form is of a sort that in HSE06 is almost never as stable as charge +1, except in Ga-rich films with no In.", "r²SCAN": -0.43, "LAK": -0.5, "HSE06": -0.57}, {"member": "cell 8, site 113, from a later search, In 26 (4 O)", "note": "Its form is shallow in r²SCAN, and may ionise in a larger cell. Its form lies over another that a wider search found at its site. Its form is of a sort that in HSE06 is almost never as stable as charge +1, except in Ga-rich films with no In.", "r²SCAN": -0.41, "LAK": -0.4, "HSE06": -0.48}, {"member": "cell 8, site 97, In 29 (3 O)", "note": "Its form is shallow in r²SCAN, and may ionise in a larger cell. Its form leaves a lasting rearrangement of the film. Its form lies over another that a wider search found at its site. Its form is of a sort that in HSE06 is almost never as stable as charge +1, except in Ga-rich films with no In.", "r²SCAN": -0.47, "LAK": -0.51, "HSE06": -0.55}]}, {"quantity": "the O 1s shift of the most changed O within 4 Å at charge −1 (with two electrons trapped on metals), with the hole, in eV", "methods_and_checks": ["Plane-wave PAW DFT in VASP 6.6.1, with the potentials In_d, Ga_d_GW, Zn, O and H, at 450 eV, in a periodic amorphous cell of about 72 metal atoms, made self-consistent at the one k-point (¼, ¼, ¼). Each run begins with a rough one in PBEsol, which in a charged cell gives a BRMIX warning, as it starts from neutral atoms. Every run is a single point at a structure that r²SCAN relaxed in our DFT code, in a cell that a learned potential had quenched. A defect's structure is a minimum from a search about one site. It needn't be the lowest there, nor its charge the stable one. The cell has one defect for about 100 O, and a uniform background cancels any charge. Its O are matched to the perfect film's by the least movement, which also names any vacant site, and a distance from the defect is from the nearest of that site and its H. r²SCAN and LAK are meta-GGAs, and HSE06 is a screened hybrid. A shift is a core electron's binding energy, as XPS sees it, less its element's mean in the perfect cell. An initial-state shift has no hole, and is that of the depth of r²SCAN's 1s level, for the metals too. A shift with the hole comes from the cost in total energy of taking an electron from one atom's O 1s, In 3d, Ga 2p or Zn 2p shell and out of the cell, while the valence electrons relax, without spin, and the atoms and the other core electrons are held. That cost less the 1s level's depth is set against its mean over eight O, or two atoms of that metal, drawn at random from the perfect cell, and the difference is added to the initial-state shift. A defect's cell is aligned with the perfect one on the levels of the half of the atoms that lie furthest from the defect. The atoms described are any hydroxyl's O, the nearest metal to any H on metal and, where electrons are trapped, the nearby metal or pair of metals whose spheres gain most s electrons in r²SCAN. Beside an H, those must also match the metals that hold the electrons in our DFT code. If that leaves no O or no metal, the most changed one is added, which is that within 4 Å whose 1s level the defect moves most, up or down. In, Ga and Zn count as bonded to O within 2.65, 2.35 and 2.5 Å, and to H within 2.45, 2.2 and 2.25, and H to O within 1.3. An initial-state shift can have the wrong sign beside a defect: in our first 450 or so defects, r²SCAN's hole added 0.4 to 1.0 eV at a hydroxyl, and took 0.3 to 1.0 eV from a metal with trapped electrons, 0.2 ± 0.1 from a hydride's metal and 0.1 ± 0.2 from an O beside a vacancy. Beside a charged defect that was alone, with no free carriers, the shifts would be roughly 0.2 eV higher for each positive charge and lower for each negative one, which can be 100% of them, and that isn't added. The few drawn atoms leave the zero of the shifts with a hole unsure by about 0.04 eV, or 8% of a shift of 0.5 eV. In five defects' cells, a cutoff of 600 eV or four k-points moved r²SCAN's shifts by at most 0.01 eV, or 2% of their mean size. Between gases, such shifts were within about 5% of those of PySCF with all electrons, though each metal had only two or three gases. No larger cell was tried, and no second code has repeated a film. Against hydroxyls' measured O 1s shifts in eight crystalline hydroxides and oxyhydroxides, r²SCAN's were 14% (0.16 eV) off on average, mostly too small, which passes our bar of 25%. LAK's and HSE06's were 12% off. In amorphous InGaZnO₄, ZnGa₂O₄ and ZnAl₂O₄, seven separations of O 1s from a metal's line, less the same in that metal's own oxide, were 92% (0.23 eV) off in r²SCAN, which misses that bar, though the sources themselves scatter by 0.1 to 0.3 eV. The shifts of metal–metal bonds in GaSe and InSe had the right sign and were 33% too small, but are too few for a test. No shift at a vacancy or a hydride was checked."], "members": [{"member": "cell 1, site 102, O 123 (In4)", "note": "Its form is shallow in r²SCAN, and may ionise in a larger cell. Its form leaves a lasting rearrangement of the film. Its form is of a sort that in HSE06 is almost never as stable as charge +1, except in Ga-rich films with no In. Its form relaxes to another structure in HSE06.", "r²SCAN": 0.0, "LAK": 0.0, "HSE06": 0.01}, {"member": "cell 1, site 108, O 97 (InZn3)", "note": "Its form is shallow in r²SCAN, and may ionise in a larger cell. Its form is of a sort that in HSE06 is almost never as stable as charge +1, except in Ga-rich films with no In. Its form relaxes to another structure in HSE06.", "r²SCAN": 0.08, "LAK": 0.05, "HSE06": 0.02}, {"member": "cell 1, site 95, O 163 (In3)", "note": "Its form is shallow in r²SCAN, and may ionise in a larger cell. Its form leaves a lasting rearrangement of the film. Its form lies over another that a wider search found at its site. Its form is of a sort that in HSE06 is almost never as stable as charge +1, except in Ga-rich films with no In.", "r²SCAN": -0.68, "LAK": -0.68, "HSE06": -0.68}, {"member": "cell 1, site 95, from a later search, O 131 (In4)", "note": "Its form is shallow in r²SCAN, and may ionise in a larger cell. Its form is of a sort that in HSE06 is almost never as stable as charge +1, except in Ga-rich films with no In.", "r²SCAN": 0.15}, {"member": "cell 2, site 156, O 126 (In2Zn)", "note": "Its form is shallow in r²SCAN, and may ionise in a larger cell. Its form lies over another that a wider search found at its site. Its form is of a sort that in HSE06 is almost never as stable as charge +1, except in Ga-rich films with no In.", "r²SCAN": -0.81, "LAK": -0.82}, {"member": "cell 2, site 166, O 116 (In4)", "note": "Its form is shallow in r²SCAN, and may ionise in a larger cell. Its form leaves a lasting rearrangement of the film. Its form lies over another that a wider search found at its site. Its form is of a sort that in HSE06 is almost never as stable as charge +1, except in Ga-rich films with no In.", "r²SCAN": -0.26, "LAK": -0.29, "HSE06": -0.28}, {"member": "cell 3, site 109, O 95 (In3Zn)", "note": "Its form is shallow in r²SCAN, and may ionise in a larger cell. Its form leaves a lasting rearrangement of the film. Its form lies over another that a wider search found at its site. Its form is of a sort that in HSE06 is almost never as stable as charge +1, except in Ga-rich films with no In.", "r²SCAN": 0.21, "LAK": 0.22, "HSE06": 0.21}, {"member": "cell 3, site 109, from a later search, O 105 (In3)", "note": "Its form is shallow in r²SCAN, and may ionise in a larger cell. Its form lies over another that a wider search found at its site. Its form is of a sort that in HSE06 is almost never as stable as charge +1, except in Ga-rich films with no In.", "r²SCAN": -0.75, "LAK": -0.77, "HSE06": -0.79}, {"member": "cell 3, site 147, O 77 (In3)", "note": "Its form is shallow in r²SCAN, and may ionise in a larger cell. Its form is of a sort that in HSE06 is almost never as stable as charge +1, except in Ga-rich films with no In.", "r²SCAN": -0.53, "LAK": -0.55, "HSE06": -0.59}, {"member": "cell 4, site 82, O 150 (In2Zn)", "note": "Its form is shallow in r²SCAN, and may ionise in a larger cell. Its form is of a sort that in HSE06 is almost never as stable as charge +1, except in Ga-rich films with no In. Its form relaxes to another structure in HSE06.", "r²SCAN": -1.08, "LAK": -1.14, "HSE06": -1.15}, {"member": "cell 5, site 141, O 134 (In3)", "note": "Its form is shallow in r²SCAN, and may ionise in a larger cell. Its form leaves a lasting rearrangement of the film. Its form lies over another that a wider search found at its site. Its form is of a sort that in HSE06 is almost never as stable as charge +1, except in Ga-rich films with no In. Its form relaxes to another structure in HSE06.", "r²SCAN": -0.3, "LAK": -0.29, "HSE06": -0.3}, {"member": "cell 5, site 150, O 117 (In3)", "note": "Its form is shallow in r²SCAN, and may ionise in a larger cell. Its form lies over another that a wider search found at its site. Its form is of a sort that in HSE06 is almost never as stable as charge +1, except in Ga-rich films with no In. Its form relaxes to another structure in HSE06."}, {"member": "cell 5, site 150, from a later search, O 93 (In4)", "note": "Its form is shallow in r²SCAN, and may ionise in a larger cell. Its form is of a sort that in HSE06 is almost never as stable as charge +1, except in Ga-rich films with no In. Its form relaxes to another structure in HSE06.", "r²SCAN": 0.11, "LAK": 0.12, "HSE06": 0.12}, {"member": "cell 5, site 156, O 117 (In4)", "note": "Its form is shallow in r²SCAN, and may ionise in a larger cell. Its form is of a sort that in HSE06 is almost never as stable as charge +1, except in Ga-rich films with no In.", "r²SCAN": -0.04, "LAK": -0.03, "HSE06": -0.03}, {"member": "cell 6, site 154, O 74 (In3Zn)", "note": "Its form is shallow in r²SCAN, and may ionise in a larger cell. Its form is of a sort that in HSE06 is almost never as stable as charge +1, except in Ga-rich films with no In.", "r²SCAN": -0.02, "LAK": -0.01, "HSE06": -0.03}, {"member": "cell 6, site 158, O 106 (InZn3)", "note": "Its form is shallow in r²SCAN, and may ionise in a larger cell. Its form is of a sort that in HSE06 is almost never as stable as charge +1, except in Ga-rich films with no In.", "r²SCAN": -0.07, "LAK": -0.11, "HSE06": -0.1}, {"member": "cell 6, site 77, O 120 (In2Zn)", "note": "Its form is shallow in r²SCAN, and may ionise in a larger cell. Its form lies over another that a wider search found at its site. Its form is of a sort that in HSE06 is almost never as stable as charge +1, except in Ga-rich films with no In.", "r²SCAN": -0.29, "LAK": -0.32, "HSE06": -0.32}, {"member": "cell 7, site 121, O 142 (In3Zn)", "note": "Its form leaves a lasting rearrangement of the film. Its form is of a sort that in HSE06 is almost never as stable as charge +1, except in Ga-rich films with no In.", "r²SCAN": 0.09, "LAK": 0.08, "HSE06": 0.08}, {"member": "cell 7, site 78, O 150 (In3)", "note": "Its form lies over another that a wider search found at its site. Its form is of a sort that in HSE06 is almost never as stable as charge +1, except in Ga-rich films with no In.", "r²SCAN": -0.82, "HSE06": -0.85}, {"member": "cell 8, site 113, O 72 (In2Zn)", "note": "Its form is shallow in r²SCAN, and may ionise in a larger cell. Its form lies over another that a wider search found at its site. Its form is of a sort that in HSE06 is almost never as stable as charge +1, except in Ga-rich films with no In.", "r²SCAN": -1.03, "LAK": -1.07, "HSE06": -1.06}, {"note": "Its form is shallow in r²SCAN, and may ionise in a larger cell. Its form lies over another that a wider search found at its site. Its form is of a sort that in HSE06 is almost never as stable as charge +1, except in Ga-rich films with no In.", "HSE06": -0.21}, {"member": "cell 8, site 97, O 164 (Zn3)", "note": "Its form is shallow in r²SCAN, and may ionise in a larger cell. Its form leaves a lasting rearrangement of the film. Its form lies over another that a wider search found at its site. Its form is of a sort that in HSE06 is almost never as stable as charge +1, except in Ga-rich films with no In.", "r²SCAN": -0.55, "LAK": -0.57, "HSE06": -0.63}]}, {"quantity": "the O 1s shift of the most changed O within 4 Å at charge +1, with the hole, in eV", "methods_and_checks": ["Plane-wave PAW DFT in VASP 6.6.1, with the potentials In_d, Ga_d_GW, Zn, O and H, at 450 eV, in a periodic amorphous cell of about 72 metal atoms, made self-consistent at the one k-point (¼, ¼, ¼). Each run begins with a rough one in PBEsol, which in a charged cell gives a BRMIX warning, as it starts from neutral atoms. Every run is a single point at a structure that r²SCAN relaxed in our DFT code, in a cell that a learned potential had quenched. A defect's structure is a minimum from a search about one site. It needn't be the lowest there, nor its charge the stable one. The cell has one defect for about 100 O, and a uniform background cancels any charge. Its O are matched to the perfect film's by the least movement, which also names any vacant site, and a distance from the defect is from the nearest of that site and its H. r²SCAN and LAK are meta-GGAs, and HSE06 is a screened hybrid. A shift is a core electron's binding energy, as XPS sees it, less its element's mean in the perfect cell. An initial-state shift has no hole, and is that of the depth of r²SCAN's 1s level, for the metals too. A shift with the hole comes from the cost in total energy of taking an electron from one atom's O 1s, In 3d, Ga 2p or Zn 2p shell and out of the cell, while the valence electrons relax, without spin, and the atoms and the other core electrons are held. That cost less the 1s level's depth is set against its mean over eight O, or two atoms of that metal, drawn at random from the perfect cell, and the difference is added to the initial-state shift. A defect's cell is aligned with the perfect one on the levels of the half of the atoms that lie furthest from the defect. The atoms described are any hydroxyl's O, the nearest metal to any H on metal and, where electrons are trapped, the nearby metal or pair of metals whose spheres gain most s electrons in r²SCAN. Beside an H, those must also match the metals that hold the electrons in our DFT code. If that leaves no O or no metal, the most changed one is added, which is that within 4 Å whose 1s level the defect moves most, up or down. In, Ga and Zn count as bonded to O within 2.65, 2.35 and 2.5 Å, and to H within 2.45, 2.2 and 2.25, and H to O within 1.3. An initial-state shift can have the wrong sign beside a defect: in our first 450 or so defects, r²SCAN's hole added 0.4 to 1.0 eV at a hydroxyl, and took 0.3 to 1.0 eV from a metal with trapped electrons, 0.2 ± 0.1 from a hydride's metal and 0.1 ± 0.2 from an O beside a vacancy. Beside a charged defect that was alone, with no free carriers, the shifts would be roughly 0.2 eV higher for each positive charge and lower for each negative one, which can be 100% of them, and that isn't added. The few drawn atoms leave the zero of the shifts with a hole unsure by about 0.04 eV, or 8% of a shift of 0.5 eV. In five defects' cells, a cutoff of 600 eV or four k-points moved r²SCAN's shifts by at most 0.01 eV, or 2% of their mean size. Between gases, such shifts were within about 5% of those of PySCF with all electrons, though each metal had only two or three gases. No larger cell was tried, and no second code has repeated a film. Against hydroxyls' measured O 1s shifts in eight crystalline hydroxides and oxyhydroxides, r²SCAN's were 14% (0.16 eV) off on average, mostly too small, which passes our bar of 25%. LAK's and HSE06's were 12% off. In amorphous InGaZnO₄, ZnGa₂O₄ and ZnAl₂O₄, seven separations of O 1s from a metal's line, less the same in that metal's own oxide, were 92% (0.23 eV) off in r²SCAN, which misses that bar, though the sources themselves scatter by 0.1 to 0.3 eV. The shifts of metal–metal bonds in GaSe and InSe had the right sign and were 33% too small, but are too few for a test. No shift at a vacancy or a hydride was checked."], "members": [{"member": "cell 1, site 102, O 155 (In3Zn)", "note": "Its form leaves a lasting rearrangement of the film.", "r²SCAN": -0.05, "LAK": -0.05, "HSE06": -0.06}, {"member": "cell 1, site 108, O 93 (In3)", "r²SCAN": 0.31, "LAK": 0.33, "HSE06": 0.35}, {"member": "cell 1, site 95, O 106 (In4)", "r²SCAN": 0.02, "LAK": 0.05, "HSE06": 0.02}, {"member": "cell 2, site 156, O 126 (In2Zn)", "r²SCAN": -0.27, "LAK": -0.27, "HSE06": -0.29}, {"member": "cell 2, site 166, O 116 (In4)", "r²SCAN": 0.0, "LAK": 0.0, "HSE06": 0.03}, {"member": "cell 2, site 93, O 153 (In4)", "r²SCAN": 0.57, "LAK": 0.58, "HSE06": 0.62}, {"member": "cell 3, site 109, O 151 (In3Zn)", "HSE06": 0.2}, {"member": "cell 3, site 147, O 77 (In3)", "note": "Its form leaves a lasting rearrangement of the film. Its form relaxes to another structure in HSE06.", "r²SCAN": -0.33, "LAK": -0.32, "HSE06": -0.34}, {"member": "cell 3, site 156, O 151 (In3Zn)", "r²SCAN": 0.39, "LAK": 0.41, "HSE06": 0.39}, {"member": "cell 4, site 144, O 91 (In4)", "r²SCAN": 0.58, "LAK": 0.59, "HSE06": 0.62}, {"member": "cell 4, site 160, O 119 (In3Zn)", "r²SCAN": 0.46, "LAK": 0.48, "HSE06": 0.47}, {"member": "cell 4, site 82, O 133 (Zn4)", "r²SCAN": 0.57, "LAK": 0.52, "HSE06": 0.52}, {"member": "cell 5, site 141, O 119 (In4)", "note": "Its form leaves a lasting rearrangement of the film.", "r²SCAN": 0.71, "LAK": 0.73, "HSE06": 0.76}, {"member": "cell 5, site 150, O 138 (In4Zn)", "note": "Its form relaxes to another structure in HSE06.", "r²SCAN": 0.35, "LAK": 0.36, "HSE06": 0.38}, {"member": "cell 5, site 156, O 148 (In3)", "note": "Its form relaxes to another structure in HSE06.", "r²SCAN": 0.31, "LAK": 0.34, "HSE06": 0.34}, {"member": "cell 6, site 154, O 74 (In3)", "r²SCAN": -0.46, "LAK": -0.44, "HSE06": -0.46}, {"member": "cell 6, site 158, O 115 (In3Zn)", "r²SCAN": 0.6, "LAK": 0.64, "HSE06": 0.62}, {"note": "Its form lies over another that a wider search found at its site."}, {"member": "cell 7, site 121, O 114 (In3)", "note": "Its form leaves a lasting rearrangement of the film. Its form lies over another that a wider search found at its site.", "r²SCAN": 0.02, "LAK": 0.03, "HSE06": 0.03}, {"member": "cell 7, site 147, O 156 (In4)", "r²SCAN": 0.15, "LAK": 0.13, "HSE06": 0.16}, {"member": "cell 7, site 78, O 142 (In3Zn)", "note": "Its form leaves a lasting rearrangement of the film.", "r²SCAN": 0.54, "LAK": 0.53, "HSE06": 0.53}, {"member": "cell 8, site 105, O 160 (In4)", "r²SCAN": 0.33, "LAK": 0.33, "HSE06": 0.37}, {"member": "cell 8, site 113, O 87 (In3)", "note": "Its form leaves a lasting rearrangement of the film.", "r²SCAN": -0.09, "LAK": -0.06, "HSE06": -0.07}, {"member": "cell 8, site 97, O 100 (InZn2)", "note": "Its form leaves a lasting rearrangement of the film.", "r²SCAN": -0.55, "LAK": -0.54, "HSE06": -0.61}]}, {"quantity": "the Zn 2p shift of a metal with a share of the trapped electrons at charge −1 (with two electrons trapped on metals), with the hole, in eV", "methods_and_checks": ["Plane-wave PAW DFT in VASP 6.6.1, with the potentials In_d, Ga_d_GW, Zn, O and H, at 450 eV, in a periodic amorphous cell of about 72 metal atoms, made self-consistent at the one k-point (¼, ¼, ¼). Each run begins with a rough one in PBEsol, which in a charged cell gives a BRMIX warning, as it starts from neutral atoms. Every run is a single point at a structure that r²SCAN relaxed in our DFT code, in a cell that a learned potential had quenched. A defect's structure is a minimum from a search about one site. It needn't be the lowest there, nor its charge the stable one. The cell has one defect for about 100 O, and a uniform background cancels any charge. Its O are matched to the perfect film's by the least movement, which also names any vacant site, and a distance from the defect is from the nearest of that site and its H. r²SCAN and LAK are meta-GGAs, and HSE06 is a screened hybrid. A shift is a core electron's binding energy, as XPS sees it, less its element's mean in the perfect cell. An initial-state shift has no hole, and is that of the depth of r²SCAN's 1s level, for the metals too. A shift with the hole comes from the cost in total energy of taking an electron from one atom's O 1s, In 3d, Ga 2p or Zn 2p shell and out of the cell, while the valence electrons relax, without spin, and the atoms and the other core electrons are held. That cost less the 1s level's depth is set against its mean over eight O, or two atoms of that metal, drawn at random from the perfect cell, and the difference is added to the initial-state shift. A defect's cell is aligned with the perfect one on the levels of the half of the atoms that lie furthest from the defect. The atoms described are any hydroxyl's O, the nearest metal to any H on metal and, where electrons are trapped, the nearby metal or pair of metals whose spheres gain most s electrons in r²SCAN. Beside an H, those must also match the metals that hold the electrons in our DFT code. If that leaves no O or no metal, the most changed one is added, which is that within 4 Å whose 1s level the defect moves most, up or down. In, Ga and Zn count as bonded to O within 2.65, 2.35 and 2.5 Å, and to H within 2.45, 2.2 and 2.25, and H to O within 1.3. An initial-state shift can have the wrong sign beside a defect: in our first 450 or so defects, r²SCAN's hole added 0.4 to 1.0 eV at a hydroxyl, and took 0.3 to 1.0 eV from a metal with trapped electrons, 0.2 ± 0.1 from a hydride's metal and 0.1 ± 0.2 from an O beside a vacancy. Beside a charged defect that was alone, with no free carriers, the shifts would be roughly 0.2 eV higher for each positive charge and lower for each negative one, which can be 100% of them, and that isn't added. The few drawn atoms leave the zero of the shifts with a hole unsure by about 0.04 eV, or 8% of a shift of 0.5 eV. In five defects' cells, a cutoff of 600 eV or four k-points moved r²SCAN's shifts by at most 0.01 eV, or 2% of their mean size. Between gases, such shifts were within about 5% of those of PySCF with all electrons, though each metal had only two or three gases. No larger cell was tried, and no second code has repeated a film. Against hydroxyls' measured O 1s shifts in eight crystalline hydroxides and oxyhydroxides, r²SCAN's were 14% (0.16 eV) off on average, mostly too small, which passes our bar of 25%. LAK's and HSE06's were 12% off. In amorphous InGaZnO₄, ZnGa₂O₄ and ZnAl₂O₄, seven separations of O 1s from a metal's line, less the same in that metal's own oxide, were 92% (0.23 eV) off in r²SCAN, which misses that bar, though the sources themselves scatter by 0.1 to 0.3 eV. The shifts of metal–metal bonds in GaSe and InSe had the right sign and were 33% too small, but are too few for a test. No shift at a vacancy or a hydride was checked."], "members": [{"member": "cell 1, site 108, Zn 66 (3 O)", "note": "Its form is shallow in r²SCAN, and may ionise in a larger cell. Its form is of a sort that in HSE06 is almost never as stable as charge +1, except in Ga-rich films with no In. Its form relaxes to another structure in HSE06.", "r²SCAN": -0.15, "LAK": -0.2, "HSE06": -0.22}, {"member": "cell 2, site 156, Zn 69 (3 O)", "note": "Its form is shallow in r²SCAN, and may ionise in a larger cell. Its form lies over another that a wider search found at its site. Its form is of a sort that in HSE06 is almost never as stable as charge +1, except in Ga-rich films with no In.", "r²SCAN": -0.01, "LAK": -0.07, "HSE06": -0.04}, {"member": "cell 3, site 109, Zn 48 (3 O)", "note": "Its form is shallow in r²SCAN, and may ionise in a larger cell. Its form leaves a lasting rearrangement of the film. Its form lies over another that a wider search found at its site. Its form is of a sort that in HSE06 is almost never as stable as charge +1, except in Ga-rich films with no In.", "r²SCAN": 0.31, "LAK": 0.26, "HSE06": 0.24}, {"member": "cell 6, site 77, Zn 48 (3 O)", "note": "Its form is shallow in r²SCAN, and may ionise in a larger cell. Its form lies over another that a wider search found at its site. Its form is of a sort that in HSE06 is almost never as stable as charge +1, except in Ga-rich films with no In.", "r²SCAN": -0.16, "LAK": -0.25, "HSE06": -0.32}, {"member": "cell 6, site 77, Zn 64 (3 O)", "note": "Its form is shallow in r²SCAN, and may ionise in a larger cell. Its form lies over another that a wider search found at its site. Its form is of a sort that in HSE06 is almost never as stable as charge +1, except in Ga-rich films with no In.", "r²SCAN": -0.39, "LAK": -0.51, "HSE06": -0.53}], "agreement": {"margin": 0.05, "all methods": {"on_each_member's_sign": {"agree": 4, "disagree": 0, "too_close_to_tell": 1}, "on_each_pair's_order": {"agree": 9, "disagree": 0, "too_close_to_tell": 1}}, "LAK against r²SCAN": {"on_each_member's_sign": {"agree": 4, "disagree": 0, "too_close_to_tell": 1}, "on_each_pair's_order": {"agree": 9, "disagree": 0, "too_close_to_tell": 1}, "mean_difference": -0.074, "mean_absolute_difference_as_percent_of_the_mean_size": 36.3, "mean_absolute_difference_in_changes_between_members_as_percent_of_their_mean_size": 11.6}, "HSE06 against r²SCAN": {"on_each_member's_sign": {"agree": 4, "disagree": 0, "too_close_to_tell": 1}, "on_each_pair's_order": {"agree": 9, "disagree": 0, "too_close_to_tell": 1}, "mean_difference": -0.094, "mean_absolute_difference_as_percent_of_the_mean_size": 46.1, "mean_absolute_difference_in_changes_between_members_as_percent_of_their_mean_size": 21.3}}}, {"quantity": "the Zn 2p shift of the nearest metal to an H on metal at charge +1, with the hole, in eV", "methods_and_checks": ["Plane-wave PAW DFT in VASP 6.6.1, with the potentials In_d, Ga_d_GW, Zn, O and H, at 450 eV, in a periodic amorphous cell of about 72 metal atoms, made self-consistent at the one k-point (¼, ¼, ¼). Each run begins with a rough one in PBEsol, which in a charged cell gives a BRMIX warning, as it starts from neutral atoms. Every run is a single point at a structure that r²SCAN relaxed in our DFT code, in a cell that a learned potential had quenched. A defect's structure is a minimum from a search about one site. It needn't be the lowest there, nor its charge the stable one. The cell has one defect for about 100 O, and a uniform background cancels any charge. Its O are matched to the perfect film's by the least movement, which also names any vacant site, and a distance from the defect is from the nearest of that site and its H. r²SCAN and LAK are meta-GGAs, and HSE06 is a screened hybrid. A shift is a core electron's binding energy, as XPS sees it, less its element's mean in the perfect cell. An initial-state shift has no hole, and is that of the depth of r²SCAN's 1s level, for the metals too. A shift with the hole comes from the cost in total energy of taking an electron from one atom's O 1s, In 3d, Ga 2p or Zn 2p shell and out of the cell, while the valence electrons relax, without spin, and the atoms and the other core electrons are held. That cost less the 1s level's depth is set against its mean over eight O, or two atoms of that metal, drawn at random from the perfect cell, and the difference is added to the initial-state shift. A defect's cell is aligned with the perfect one on the levels of the half of the atoms that lie furthest from the defect. The atoms described are any hydroxyl's O, the nearest metal to any H on metal and, where electrons are trapped, the nearby metal or pair of metals whose spheres gain most s electrons in r²SCAN. Beside an H, those must also match the metals that hold the electrons in our DFT code. If that leaves no O or no metal, the most changed one is added, which is that within 4 Å whose 1s level the defect moves most, up or down. In, Ga and Zn count as bonded to O within 2.65, 2.35 and 2.5 Å, and to H within 2.45, 2.2 and 2.25, and H to O within 1.3. An initial-state shift can have the wrong sign beside a defect: in our first 450 or so defects, r²SCAN's hole added 0.4 to 1.0 eV at a hydroxyl, and took 0.3 to 1.0 eV from a metal with trapped electrons, 0.2 ± 0.1 from a hydride's metal and 0.1 ± 0.2 from an O beside a vacancy. Beside a charged defect that was alone, with no free carriers, the shifts would be roughly 0.2 eV higher for each positive charge and lower for each negative one, which can be 100% of them, and that isn't added. The few drawn atoms leave the zero of the shifts with a hole unsure by about 0.04 eV, or 8% of a shift of 0.5 eV. In five defects' cells, a cutoff of 600 eV or four k-points moved r²SCAN's shifts by at most 0.01 eV, or 2% of their mean size. Between gases, such shifts were within about 5% of those of PySCF with all electrons, though each metal had only two or three gases. No larger cell was tried, and no second code has repeated a film. Against hydroxyls' measured O 1s shifts in eight crystalline hydroxides and oxyhydroxides, r²SCAN's were 14% (0.16 eV) off on average, mostly too small, which passes our bar of 25%. LAK's and HSE06's were 12% off. In amorphous InGaZnO₄, ZnGa₂O₄ and ZnAl₂O₄, seven separations of O 1s from a metal's line, less the same in that metal's own oxide, were 92% (0.23 eV) off in r²SCAN, which misses that bar, though the sources themselves scatter by 0.1 to 0.3 eV. The shifts of metal–metal bonds in GaSe and InSe had the right sign and were 33% too small, but are too few for a test. No shift at a vacancy or a hydride was checked."], "members": [{"member": "cell 1, site 108, Zn 66 (4 O and 1 H)", "r²SCAN": -0.01, "LAK": 0.0, "HSE06": -0.01}, {"member": "cell 2, site 156, Zn 48 (3 O and 1 H)", "HSE06": 0.2}, {"member": "cell 2, site 166, Zn 65 (3 O and 1 H)", "r²SCAN": 0.33, "LAK": 0.36, "HSE06": 0.33}, {"member": "cell 4, site 144, Zn 69 (3 O and 1 H)", "r²SCAN": 0.34, "LAK": 0.31, "HSE06": 0.38}, {"member": "cell 4, site 160, Zn 51 (4 O and 1 H)", "r²SCAN": 0.31, "LAK": 0.29, "HSE06": 0.33}, {"member": "cell 5, site 141, Zn 67 (3 O and 1 H)", "note": "Its form leaves a lasting rearrangement of the film.", "r²SCAN": 0.48, "LAK": 0.44, "HSE06": 0.49}, {"member": "cell 6, site 77, Zn 71 (3 O and 1 H)", "note": "Its form lies over another that a wider search found at its site."}]}, {"quantity": "the Zn 2p shift of the nearest metal to an H on metal at charge −1 (with two electrons trapped on metals), with the hole, in eV", "methods_and_checks": ["Plane-wave PAW DFT in VASP 6.6.1, with the potentials In_d, Ga_d_GW, Zn, O and H, at 450 eV, in a periodic amorphous cell of about 72 metal atoms, made self-consistent at the one k-point (¼, ¼, ¼). Each run begins with a rough one in PBEsol, which in a charged cell gives a BRMIX warning, as it starts from neutral atoms. Every run is a single point at a structure that r²SCAN relaxed in our DFT code, in a cell that a learned potential had quenched. A defect's structure is a minimum from a search about one site. It needn't be the lowest there, nor its charge the stable one. The cell has one defect for about 100 O, and a uniform background cancels any charge. Its O are matched to the perfect film's by the least movement, which also names any vacant site, and a distance from the defect is from the nearest of that site and its H. r²SCAN and LAK are meta-GGAs, and HSE06 is a screened hybrid. A shift is a core electron's binding energy, as XPS sees it, less its element's mean in the perfect cell. An initial-state shift has no hole, and is that of the depth of r²SCAN's 1s level, for the metals too. A shift with the hole comes from the cost in total energy of taking an electron from one atom's O 1s, In 3d, Ga 2p or Zn 2p shell and out of the cell, while the valence electrons relax, without spin, and the atoms and the other core electrons are held. That cost less the 1s level's depth is set against its mean over eight O, or two atoms of that metal, drawn at random from the perfect cell, and the difference is added to the initial-state shift. A defect's cell is aligned with the perfect one on the levels of the half of the atoms that lie furthest from the defect. The atoms described are any hydroxyl's O, the nearest metal to any H on metal and, where electrons are trapped, the nearby metal or pair of metals whose spheres gain most s electrons in r²SCAN. Beside an H, those must also match the metals that hold the electrons in our DFT code. If that leaves no O or no metal, the most changed one is added, which is that within 4 Å whose 1s level the defect moves most, up or down. In, Ga and Zn count as bonded to O within 2.65, 2.35 and 2.5 Å, and to H within 2.45, 2.2 and 2.25, and H to O within 1.3. An initial-state shift can have the wrong sign beside a defect: in our first 450 or so defects, r²SCAN's hole added 0.4 to 1.0 eV at a hydroxyl, and took 0.3 to 1.0 eV from a metal with trapped electrons, 0.2 ± 0.1 from a hydride's metal and 0.1 ± 0.2 from an O beside a vacancy. Beside a charged defect that was alone, with no free carriers, the shifts would be roughly 0.2 eV higher for each positive charge and lower for each negative one, which can be 100% of them, and that isn't added. The few drawn atoms leave the zero of the shifts with a hole unsure by about 0.04 eV, or 8% of a shift of 0.5 eV. In five defects' cells, a cutoff of 600 eV or four k-points moved r²SCAN's shifts by at most 0.01 eV, or 2% of their mean size. Between gases, such shifts were within about 5% of those of PySCF with all electrons, though each metal had only two or three gases. No larger cell was tried, and no second code has repeated a film. Against hydroxyls' measured O 1s shifts in eight crystalline hydroxides and oxyhydroxides, r²SCAN's were 14% (0.16 eV) off on average, mostly too small, which passes our bar of 25%. LAK's and HSE06's were 12% off. In amorphous InGaZnO₄, ZnGa₂O₄ and ZnAl₂O₄, seven separations of O 1s from a metal's line, less the same in that metal's own oxide, were 92% (0.23 eV) off in r²SCAN, which misses that bar, though the sources themselves scatter by 0.1 to 0.3 eV. The shifts of metal–metal bonds in GaSe and InSe had the right sign and were 33% too small, but are too few for a test. No shift at a vacancy or a hydride was checked."], "members": [{"member": "cell 1, site 108, Zn 69 (3 O and 1 H)", "note": "Its form is shallow in r²SCAN, and may ionise in a larger cell. Its form is of a sort that in HSE06 is almost never as stable as charge +1, except in Ga-rich films with no In. Its form relaxes to another structure in HSE06.", "r²SCAN": 0.12, "LAK": 0.09, "HSE06": 0.09}, {"member": "cell 2, site 156, Zn 48 (3 O and 1 H)", "note": "Its form is shallow in r²SCAN, and may ionise in a larger cell. Its form lies over another that a wider search found at its site. Its form is of a sort that in HSE06 is almost never as stable as charge +1, except in Ga-rich films with no In.", "r²SCAN": 0.26, "LAK": 0.25, "HSE06": 0.27}, {"member": "cell 2, site 166, Zn 65 (3 O and 1 H)", "note": "Its form is shallow in r²SCAN, and may ionise in a larger cell. Its form leaves a lasting rearrangement of the film. Its form lies over another that a wider search found at its site. Its form is of a sort that in HSE06 is almost never as stable as charge +1, except in Ga-rich films with no In.", "r²SCAN": 0.31, "LAK": 0.29, "HSE06": 0.29}, {"member": "cell 4, site 82, Zn 59 (3 O and 1 H)", "note": "Its form is shallow in r²SCAN, and may ionise in a larger cell. Its form is of a sort that in HSE06 is almost never as stable as charge +1, except in Ga-rich films with no In. Its form relaxes to another structure in HSE06.", "r²SCAN": 0.0, "LAK": -0.07, "HSE06": -0.02}, {"member": "cell 5, site 141, Zn 67 (3 O and 1 H)", "note": "Its form is shallow in r²SCAN, and may ionise in a larger cell. Its form leaves a lasting rearrangement of the film. Its form lies over another that a wider search found at its site. Its form is of a sort that in HSE06 is almost never as stable as charge +1, except in Ga-rich films with no In. Its form relaxes to another structure in HSE06.", "r²SCAN": 0.4, "LAK": 0.36, "HSE06": 0.41}, {"member": "cell 7, site 121, Zn 56 (4 O and 1 H)", "note": "Its form leaves a lasting rearrangement of the film. Its form is of a sort that in HSE06 is almost never as stable as charge +1, except in Ga-rich films with no In.", "r²SCAN": 0.24, "LAK": 0.25, "HSE06": 0.23}, {"member": "cell 7, site 78, Zn 60 (4 O and 1 H)", "note": "Its form lies over another that a wider search found at its site. Its form is of a sort that in HSE06 is almost never as stable as charge +1, except in Ga-rich films with no In.", "r²SCAN": 0.24, "LAK": 0.26, "HSE06": 0.24}, {"member": "cell 8, site 113, from a later search, Zn 51 (3 O and 1 H)", "note": "Its form is shallow in r²SCAN, and may ionise in a larger cell. Its form lies over another that a wider search found at its site. Its form is of a sort that in HSE06 is almost never as stable as charge +1, except in Ga-rich films with no In.", "r²SCAN": 0.25, "LAK": 0.23, "HSE06": 0.24}], "agreement": {"margin": 0.05, "all methods": {"on_each_member's_sign": {"agree": 7, "disagree": 0, "too_close_to_tell": 1}, "on_each_pair's_order": {"agree": 18, "disagree": 0, "too_close_to_tell": 10}}, "LAK against r²SCAN": {"on_each_member's_sign": {"agree": 7, "disagree": 0, "too_close_to_tell": 1}, "on_each_pair's_order": {"agree": 19, "disagree": 0, "too_close_to_tell": 9}, "mean_difference": -0.02, "mean_absolute_difference_as_percent_of_the_mean_size": 12.1, "mean_absolute_difference_in_changes_between_members_as_percent_of_their_mean_size": 24.6}, "HSE06 against r²SCAN": {"on_each_member's_sign": {"agree": 7, "disagree": 0, "too_close_to_tell": 1}, "on_each_pair's_order": {"agree": 19, "disagree": 0, "too_close_to_tell": 9}, "mean_difference": -0.00875, "mean_absolute_difference_as_percent_of_the_mean_size": 6.0, "mean_absolute_difference_in_changes_between_members_as_percent_of_their_mean_size": 12.8}}}]}